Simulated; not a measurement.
{"formula": "FeNi3", "space_group": "Pm-3m", "property": "thermal expansion", "method": {"name": "the quasi-harmonic approximation to first order (Grüneisen's relation), by finite displacements in r²SCAN", "program": "The DFT code for the forces and stresses, with our own scripts for the phonons and their sums", "known_error": "In our test of r²SCAN on 24 metals, mostly elements, the mean coefficient near 300 K was typically 10% from the measured one, and nine in ten were within 27%."}, "notes": ["The phonons are frozen waves at 5 special wavevectors, in supercells of up to 16 atoms, with the crystal pulled and pushed by up to 0.8%.", "The modes and the stiffness are kept as at 0 K, so above 300 K a real crystal's coefficient usually rises further than these do.", "The full quasi-harmonic approximation, which lets the crystal soften as it swells, is no surer than the first order. Here it takes each frequency as a straight line in the strain, which raised its value by 1 to 8% in our test on seven cubic crystals.", "Left out are defects, melting and other changes of phase, and any anharmonicity beyond the modes' shift with strain.", "The spins are held in their order of 0 K at every temperature, so the change of volume as that order is lost, as in Invar, is left out too, as is their heat capacity.", "In our test the first-order coefficient in plain r²SCAN was 15% too low for Ti, and 11% for Cu.", "In our test of r²SCAN on magnetic metals, the mean coefficient was 1% too high for Fe, 18% too high for Co, 19% too low for Ni (against values from memory), and 2.4 times the measured one for Cr, which is near its Néel point.", "The electrons are smeared by 0.25 eV, which weakens any anomaly that comes from the Fermi surface.", "A mean coefficient is over the directions, and at one temperature unless a range is named. The bulk moduli are Reuss's bound. Those at 0 and 300 K are the static lattice's at those temperatures' volumes, so they have only the softening that comes from swelling. The modes are grouped by frequency, and their Grüneisen parameters are weighted by heat capacity. Those, the thermal pressures and any compliances are at the volume of 0 K with zero-point motion, and the mean coefficient is the thermal pressure over three times the modulus there.", "The remaining notes are on the crystal's structure and ground state.", "r²SCAN can give a metal moments that are too large, or that the real one lacks, and can choose the wrong order."], "structure": {"cell": {"a": 3.514}, "sites": [["Fe", "1a", 0, 0, 0], ["Ni", "3c", 0, 0.5, 0.5]], "relaxed_in": "r²SCAN", "starting_structure": "a measured one from the Crystallography Open Database"}, "values": {"mean_linear_expansion_at_300_K_1e-6_per_K": 10.3, "mean_linear_expansion_by_temperature_1e-6_per_K": {"100 K": 5.4, "200 K": 9.2, "300 K": 10.3, "400 K": 10.7, "500 K": 10.9, "700 K": 11.1, "1000 K": 11.3, "1300 K": 11.3}, "mean_linear_expansion_from_300_to_1000_K_1e-6_per_K": 11.0, "fully_quasi_harmonic_expansion_at_300_K_1e-6_per_K": 10.9, "mean_gruneisen_parameter_at_300_K": 1.81, "mean_frequency_by_third_of_the_modes_cm-1": {"lowest": 152, "middle": 211, "highest": 268}, "gruneisen_parameter_by_third_of_the_modes": {"lowest": 1.6, "middle": 1.8, "highest": 2.1}, "part_of_mean_expansion_by_third_of_the_modes_1e-6_per_K": {"lowest": 3.1, "middle": 3.4, "highest": 3.8}, "thermal_pressure_at_300_K_MPa_per_K": 6.4, "zero_point_swelling_percent_of_volume": 0.52, "volume_at_300_K_Å3_per_atom": 10.97, "density_at_300_K_g_per_cm3": 8.78, "static_bulk_modulus_GPa": 212, "bulk_modulus_at_0_K_GPa": 207, "bulk_modulus_at_300_K_GPa": 202, "heat_capacity_at_constant_pressure_at_300_K_J_per_K_mol_atoms": 23.6, "specific_heat_at_300_K_J_per_g_K": 0.407, "electrons_part_of_heat_capacity_J_per_K_mol_atoms": 0.4}, "measured": ["Measured: volume 11.14 Å³/atom (diffraction)."], "ground_state": {"method": "r²SCAN", "program": "dft", "energy_above_hull_meV_per_atom": 0, "magnetic_order": "ferromagnetic"}, "notes_on_the_results": {"notes": ["As a check, a set that samples the zone more coarsely (3 special wavevectors, in supercells of up to 16 atoms) gives a mean coefficient of 10.3 × 10⁻⁶/K and a mean Grüneisen parameter of 1.81. Both sets were chosen by the learned potential PET-OMat, which gives 13.7 × 10⁻⁶/K for the mean coefficient, on a structure that the potential relaxed and DFT didn't.", "In the coarser set of wavevectors, the Grüneisen parameters of the groups of modes differ by up to 0.01, and their mean frequencies by up to 1%.", "No mode at these wavevectors has a negative Grüneisen parameter.", "In DFT the crystal passes our test of stability at the wavevectors that give these numbers, near the volume that zero-point motion gives it. It is stable throughout the zone in the learned potential PET-OMat, on a structure that the potential relaxed and DFT didn't.", "A separate calculation of its harmonic spectrum, by frozen waves, found no imaginary mode at its own wavevectors."]}, "run_times": {"this_property": ["The learned potential PET-OMat, relaxation, and quasi-harmonic phonons in supercells (4-atom unit cell): 33 s on 4 vCPUs (Intel Xeon).", "r²SCAN single point, 6 runs (4 atoms, 3,456 k-points, spin-polarised): 14 to 24 s each on 4 vCPUs (AMD EPYC), summing to 1.7 min.", "r²SCAN single point, 22 runs (16 atoms, spin-polarised): from 72 s (160 k-points) to 4.7 min (200 k-points) on 16 vCPUs, summing to 46 min.", "Together these used 12 vCPU-hours."]}}